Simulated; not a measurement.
{"formula": "La4GaBiO", "space_group": "Cmcm", "property": "magnetic ground state among collinear orders", "method": {"name": "r²SCAN+rVV10", "program": "dft", "known_error": "On metals with no moment on V to Ni or in an f shell in our tests, it told rightly whether a magnet has a net moment or is an antiferromagnet in 4 of 7, gave moments to 7 of 18 that have no magnetic order, and made weak magnets' moments several times too large. Its competing phases and elements may have used any of our builds. Put on one zero, their energies agreed within 0.13 meV per atom in nine of ten, but about one magnetic run in fifty ended in another state."}, "notes": ["The moments are spins alone, and a site's is that within a sphere whose radius is about 0.4 of its atom's shortest bond.", "A label such as La1 counts that element's sites, in the structure's order.", "The values with spin–orbit coupling rest on a further run, with no atom moved and the spins started along c. All the others leave it out.", "The polarisation is averaged over about 0.1 eV.", "r²SCAN+rVV10 can give a metal moments that are too large, or that the real one lacks, and can choose the wrong order."], "caution": "Some of these results are doubtful; see the notes after them.", "values": {"magnetic_order": "ferromagnetic", "kind_of_order_is_decided_in_this_method": false, "net_moment_μB_per_formula_unit": 1.47, "magnetisation_T": 0.085, "site_moments_μB": {"La1": 0.21, "La2": 0.06, "La3": 0.06, "Ga": -0.07}, "spin_polarisation_at_fermi_level_percent": 33, "with_spin_orbit": {"sizes_of_spin_moments_μB": {"La": {"from": 0.05, "to": 0.2}}, "net_spin_moment_μB_per_formula_unit": 1.38}, "without_it_on_the_same_k_points": {"sizes_of_spin_moments_μB": {"La": {"from": 0.05, "to": 0.2}}, "net_spin_moment_μB_per_formula_unit": 1.37}, "list_of_orders": [{"order": "parallel spins", "energy_meV_per_magnetic_atom": 0}, {"order": "spins opposed in none of the La1–La1 pairs at 6.73 Å and all at 8.37 Å", "energy_meV_per_magnetic_atom": 8.5}, {"order": "spins opposed in all of the La1–La1 pairs at 6.73 Å and half at 8.37 Å", "energy_meV_per_magnetic_atom": 51}, {"order": "no moments", "energy_meV_per_magnetic_atom": 88}]}, "structure": {"cell": {"a": 6.726, "b": 17.915, "c": 6.695}, "sites": [["La", "4c", 0, 0.0576, 0.25], ["La", "4c", 0, 0.4224, 0.25], ["La", "8d", 0.25, 0.25, 0], ["Ga", "4c", 0, 0.8813, 0.25], ["Bi", "4c", 0, 0.6111, 0.25], ["O", "4c", 0, 0.2911, 0.25]], "relaxed_in": "r²SCAN+rVV10", "starting_structure": "a calculated one from the Alexandria database"}, "ground_state": {"method": "r²SCAN+rVV10", "program": "dft", "energy_above_hull_meV_per_atom": 71}, "notes_on_the_results": {"notes": ["By their coarse meshes of k-points, the list's energies can be several meV off.", "The magnetic order is undecided, since the lowest states are too close to rank with confidence. One of them has opposed spins and no net moment, and the values are for another.", "This is the lowest state found from ten collinear starts. The list's distances and energies, per magnetic atom, are from rougher runs with fewer k-points, on the structure relaxed from parallel spins. With the two compared states relaxed and with the full k-points, the best other state lies 2.7 meV per magnetic atom higher. Most of the moment lies outside the spheres of the atoms that count as magnetic, so these energies aren't couplings between those atoms' spins. The atoms that count as magnetic here are 1/4 of the La."]}}